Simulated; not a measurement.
{"formula": "Mg0.875Zn0.125SiP2", "space_group": "I-42d", "property": "random alloy", "of": {"alloy": "Mg1-xZnxSiP2", "x": 0.125}, "method": {"name": "r²SCAN on a special quasirandom cell of 128 atoms, at 0 K and without the entropy of mixing; the gap is HSE06's without spin–orbit coupling, self-consistent on one k-point, plus what a dense mesh adds in the end members, and with degenerate band edges averaged", "program": "The DFT code, and icet 4.0 for the arrangement", "known_error": "In our tests on 14 alloys of tetrahedral semiconductors, the gap (with spin–orbit coupling, where that was calculated) was on average 0.2 eV narrower than the measured one (mostly at low temperature); and six alloys' interaction parameters lay on average 0.03 eV from those fitted to phase diagrams, usually above."}, "notes": ["In our tests two codes' mixing energies differed by up to 1.3 meV per atom, which here would be 0.05 eV in the interaction parameter.", "The cell holds only 4 Zn atoms, so it is a rough stand-in for a random alloy, above all for the bowing.", "The distances are means over each shared site's 4 nearest atoms.", "The formation energy is relative to hcp Mg, hcp Zn, diamond Si and black P (measured enthalpies usually start from red P or else from white P, which lies higher)."], "values": {"band_gap_eV": 2.0, "band_gap_with_spin_orbit_eV": 2.0, "gap_type": "direct", "valence_top_at": "Γ", "conduction_bottom_at": "Γ", "bowing_at_this_x_eV": -0.08, "end_members_gaps_in_this_structure_eV": {"MgSiP2": 2.0, "ZnSiP2": 1.98}, "mixing_energy_meV_per_atom": 5.5, "interaction_parameter_eV_per_shared_site": 0.2, "formation_energy_eV_per_atom": -0.506, "density_g_per_cm3": 2.4, "volume_Å3_per_atom": 20.62, "volume_above_vegards_law_percent": 0.0, "mean_nearest_neighbour_distances_Å": {"Mg–P": 2.53, "Zn–P": 2.42}}, "structure": {"cell": {"a": 5.668, "c": 10.27}, "sites": [[{"Mg": 0.875, "Zn": 0.125}, "4a", 0, 0, 0], ["Si", "4b", 0, 0, 0.5], ["P", "8d", 0.2895, 0.25, 0.125]], "relaxed_in": "r²SCAN", "starting_structure": "one between the relaxed MgSiP2 and ZnSiP2, both begun in the structure of MgSiP2, which is a calculated one from the Open Quantum Materials Database"}, "ground_state": {"method": "r²SCAN", "program": "dft", "energy_above_hull_meV_per_atom": 5}, "notes_on_the_results": {"notes": ["The structure is the supercell's average, in MgSiP2's symmetry, and the atoms lie up to 0.15 Å from its sites. A learned potential took the relaxation's first steps, and DFT finished it."]}, "run_times": {"this_property": ["r²SCAN single point, 2 runs (8 atoms): 9 s (245 k-points) and 12 s (75 k-points, spin-polarised) on 4 vCPUs (Intel Xeon).", "r²SCAN relaxation (8 atoms, 75 k-points, 5 steps): 9 s on 4 vCPUs (Intel Xeon 6975P-C).", "r²SCAN single point with band energies, 2 runs (8 atoms, 75 k-points): 7 s (bands at 3 k-points) and 12 s (bands at 59 k-points) on 4 vCPUs (Intel Xeon).", "The learned potential PET-MAD, first guess at the structure, which DFT may not use (8 atoms): 14 s on 4 vCPUs (AMD EPYC).", "r²SCAN single point, 5 runs (8 atoms): from 6 s (75 k-points, spin-polarised) to 10 s (128 k-points) on 4 vCPUs (AMD EPYC), summing to 40 s.", "r²SCAN relaxation, 3 runs (8 atoms): from 6 s (36 k-points, 2 steps) to 10 s (36 k-points, 5 steps) on 4 vCPUs (AMD EPYC), summing to 25 s.", "r²SCAN relaxation (128 atoms, 2×2×2 k-mesh, 5 steps): 75 s on 16 vCPUs (AMD EPYC).", "r²SCAN single point with band energies, 4 runs (8 atoms): from 5 s (75 k-points, bands at 11 k-points) to 9 s (75 k-points, bands at 61 k-points) on 4 vCPUs (AMD EPYC), summing to 27 s.", "r²SCAN single point with band energies (128 atoms, 1 k-point, bands at 5 k-points): 46 s on 16 vCPUs (AMD EPYC).", "The learned potential PET-MAD, relaxations of the shaken end members, with the choice of their supercell (128 atoms): 1.8 min on 4 vCPUs (AMD EPYC).", "HSE06 single point with band energies, 4 runs (8 atoms, bands at 5 k-points): from 11 s (75 k-points) to 13 s (16 k-points) on 16 vCPUs (AMD EPYC), summing to 49 s.", "icet and the learned potential PET-MAD, search for a special quasirandom structure, and its relaxation to start DFT from (128 atoms): 75 s on 4 vCPUs (AMD EPYC).", "r²SCAN+SOC single point with band energies, 2 runs (8 atoms, 16 k-points, bands at 5 k-points): 10 to 12 s each on 4 vCPUs (AMD EPYC).", "HSE06 single point with unfolded bands (128 atoms, 1 k-point, bands at 2 k-points): 16 min on 32 vCPUs (Intel Xeon).", "Together these used 9.4 vCPU-hours.", "Its runs, timed or not, include those on its pure end members."]}}